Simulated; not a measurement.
{"formula": "BaV2SiO8", "space_group": "C2/m", "property": "effective masses", "method": {"name": "r²SCAN without spin–orbit coupling or phonons, as the bare bands' conductivity masses, averaged over each edge's carriers at 300 K", "program": "The DFT code and BoltzTraP2 26.3.1"}, "notes": ["A carrier's mass is the harmonic mean over directions.", "The distance to the next band is the least at one k-point, among the states within 0.1 eV of the edge.", "Coordinates of k are in the reciprocal axes of the conventional cell.", "The remaining notes are on the crystal's structure and ground state.", "In our tests on thirteen oxides of pentavalent V, the gap in r²SCAN was from 13% narrower than the measured one to 30% wider, and more often wider."], "caution": "Some of these results are doubtful; see the notes after them.", "structure": {"cell": {"a": 8.482, "b": 5.352, "c": 7.475, "beta": 93.79}, "sites": [["Ba", "2a", 0, 0, 0], ["V", "4i", 0.3666, 0, 0.6966], ["Si", "2c", 0, 0, 0.5], ["O", "4i", 0.2053, 0, 0.5529], ["O", "4i", 0.3201, 0, 0.9088], ["O", "8j", 0.0219, 0.2308, 0.332]], "relaxed_in": "r²SCAN", "starting_structure": "a calculated one from the Open Quantum Materials Database"}, "values": {"electron_mass_mₑ": 3.1, "electron_masses_by_direction_mₑ": {"along b": 1.9, "at 4° from the normal to the bc plane": 3.4, "at 4° from c": 6.8}, "electron_density_of_states_mass_mₑ": 4.0, "effective_density_of_conduction_states_at_300_K_per_cm3": 2e+20, "conduction_bottom_at": "Γ", "distance_to_the_next_conduction_band_eV": 0.14, "hole_mass_mₑ": 2.7, "hole_masses_by_direction_mₑ": {"along b": 1.2, "at 6° from a": 4.2, "at 6° from the normal to the ab plane": 26}, "hole_density_of_states_mass_mₑ": 4.0, "effective_density_of_valence_states_at_300_K_per_cm3": 2e+20, "valence_top_at": "zone-boundary point k = (0, 0, 0.5)", "distance_to_the_next_valence_band_eV": 0.29}, "ground_state": {"method": "r²SCAN", "program": "dft", "energy_above_hull_meV_per_atom": 35, "magnetic_order": "none"}, "notes_on_the_results": {"on_the_method": {"known_error": "We have no test on bands as narrow as its electrons', whose masses depend strongly on the functional, and whose real carriers often hop as small polarons, while in our tests the holes' masses of nine semiconductors were 13% off HSE06's."}}, "run_times": {"this_property": ["r²SCAN single point with band energies (12 atoms, 63 k-points, bands at 93 k-points): 15 s on 4 vCPUs (AMD EPYC).", "r²SCAN single point with band energies, 4 runs (12 atoms, 63 k-points): from 8 s (bands at 137 k-points) to 21 s (bands at 320 k-points) on 16 vCPUs (AMD EPYC), summing to 57 s.", "BoltzTraP2, band interpolation and Boltzmann transport (12 atoms, 6 bands, 495 irreducible k-points): 7 s on 4 vCPUs (AMD EPYC).", "Together these used 17 vCPU-minutes."]}}